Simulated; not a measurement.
{"formula": "Ca2Cu3Zn", "space_group": "Fmmm", "property": "relaxed structure and formation energy", "method": {"name": "r²SCAN", "program": "dft", "known_error": "On alloys and other crystals with few anions or none in our tests, it missed measured formation enthalpies by 0.05 eV per atom and volumes by 1.5% on average. Its competing phases and elements may have used any of our builds. Put on one zero, their energies agreed within 0.13 meV per atom in nine of ten, but about one magnetic run in fifty ended in another state."}, "notes": ["A learned potential took the relaxation's first steps, and DFT finished it. No distortion of lower symmetry was looked for, except any that an order of spins or orbitals brings, so the crystal may be unstable against one.", "The hull is built from a list of measured and predicted phases of these elements, in the same method. Most of those were relaxed by a learned potential and then loosely by DFT, which in a few left the potential's cell as it was.", "In our tests the cohesive energies of 22 transition metals missed by 0.4 eV per atom on average, and a compound carries its elements' errors in proportion.", "The states at the Fermi level are averaged over about 0.1 eV.", "A label such as Ca1 counts that element's sites, in the structure's order.", "The formation energy is relative to fcc Ca, fcc Cu and hcp Zn.", "Our list of phases has no other structure of this formula, so none was compared."], "values": {"formation_energy_eV_per_atom": -0.123, "energy_above_hull_meV_per_atom": 46, "cohesive_energy_eV_per_atom": 3.01, "band_gap_eV": 0.0, "states_at_fermi_level_per_eV_per_atom": 0.45, "unenhanced_sommerfeld_coefficient_mJ_per_K2_per_mol_of_atoms": 1.06, "density_g_per_cm3": 4.65, "volume_Å3_per_atom": 20.02, "magnetic_order": "none", "dimensions_of_bonding": 3, "is_polar": false, "nearest_neighbours_Å": {"Cu–Cu": 2.4, "Cu–Zn": 2.44, "Ca–Cu": 3.09}, "neighbours": {"Ca1": "8 Cu (4 at 3.12 and 4 at 3.13 Å) and 4 Zn at 3.12 Å", "Ca2": "10 Cu (2 at 3.09, 4 at 3.10 and 4 at 3.14 Å) and 2 Zn at 3.13 Å", "Cu1": "2 Cu at 2.40 Å, 1 Zn at 2.44 Å and 6 Ca (2 at 3.09 and 4 at 3.13 Å)", "Cu2": "2 Cu at 2.40 and 2.41 Å, 1 Zn at 2.44 Å and 6 Ca (2 at 3.10, 2 at 3.12 and 2 at 3.14 Å)", "Zn": "3 Cu at 2.44 Å and 6 Ca (4 at 3.12 and 2 at 3.13 Å)"}, "shortest_distances_of_other_pairs_Å": {"Ca–Ca": 3.9}, "lowest_mixture_of_other_formulas": [{"formula": "Ca3Cu4Zn2", "space_group": "C2/m", "share_of_atoms": 0.577, "formation_energy_eV_per_atom": -0.188, "structure_is_from": "OQMD"}, {"formula": "Ca3Cu3Zn", "space_group": "Cmcm", "share_of_atoms": 0.269, "formation_energy_eV_per_atom": -0.159, "structure_is_by_analogy": true}, {"formula": "CaCu5", "space_group": "P6/mmm", "share_of_atoms": 0.154, "formation_energy_eV_per_atom": -0.115, "structure_is_from": "the Materials Project"}], "energy_above_that_mixture_meV_per_atom": 46}, "structure": {"cell": {"a": 7.88, "b": 8.405, "c": 14.506}, "sites": [["Ca", "8f", 0.25, 0.25, 0.25], ["Ca", "8g", 0.2472, 0, 0], ["Cu", "8i", 0, 0, 0.1651], ["Cu", "16m", 0, 0.2483, 0.0829], ["Zn", "8i", 0, 0, 0.3333]], "relaxed_in": "r²SCAN", "before_relaxation": {"source": "a calculated one from the Alexandria database", "space_group": "Fmmm", "cell": {"a": 7.726, "b": 8.561, "c": 14.839}, "sites": [["Ca", "8f", 0.25, 0.25, 0.25], ["Ca", "8g", 0.2471, 0, 0], ["Cu", "8i", 0, 0, 0.1656], ["Cu", "16m", 0, 0.2485, 0.0828], ["Zn", "8i", 0, 0, 0.3331]]}}, "notes_on_the_results": {"notes": ["No lower state came from starting with parallel spins."]}, "run_times": {"relaxation_and_ground_state": ["The learned potential PET-MAD, first guess at the structure, which DFT may not use (12 atoms): 11 s on 4 vCPUs (AMD EPYC).", "r²SCAN single point, 4 runs (12 atoms): from 18 s (144 k-points, light settings) to 31 s (144 k-points, spin-polarised, light settings) on 4 vCPUs (Intel Xeon), summing to 97 s.", "r²SCAN single point (12 atoms, 400 k-points): 9 s on 16 vCPUs (AMD EPYC).", "r²SCAN relaxation, 2 runs (12 atoms, 4 steps): 7 s (189 k-points) and 11 s (400 k-points) on 16 vCPUs (AMD EPYC).", "r²SCAN single point with band energies (12 atoms, 192 k-points, bands at 160 k-points): 23 s on 16 vCPUs (AMD EPYC).", "Together these used 21 vCPU-minutes."]}}